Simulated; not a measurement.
{"formula": "Cs2UBr5F", "space_group": "Cm", "property": "effective masses", "method": {"name": "r²SCAN+U without spin–orbit coupling or phonons, as the bare bands' conductivity masses, averaged over each edge's carriers at 300 K", "program": "The DFT code and BoltzTraP2 26.3.1"}, "notes": ["A carrier's mass is the harmonic mean over directions.", "The distance to the next band is the least at one k-point, among the states within 0.1 eV of the edge.", "A density-of-states mass is that of one band with both spins which would hold as many carriers.", "The moments are held in their order, which a real crystal may have lost at 300 K. Another order, even of nearly the same energy, can halve or double a heavy mass.", "Values are capped at 50 mₑ. A heavier mass is only rough, and the interpolation's noise can make it far too light.", "These masses can depend strongly on the U, and with the same U two codes differed by a quarter in one of our tests. Real carriers in such a crystal may hop as small polarons, which are left out.", "In reality an actinide's 5f bands are much changed by spin–orbit coupling and by correlation, which are left out, so the figures for any edge that is made of them are only a rough guide.", "Coordinates of k are in the reciprocal axes of the conventional cell.", "The remaining notes are on the crystal's structure and ground state.", "The ground state's moments on uranium are the spins alone, without the orbital moments that spin–orbit coupling brings. The real moments on uranium, and their order, may be quite different, or they may vanish.", "An order of f orbitals can distort a crystal far more here than it really does.", "In our tests on UO₂, CeO₂ and CeF₃, the gap in r²SCAN+U was about 1 to 3 eV too narrow (against the measured gaps in Chen and Kaltsoyannis, J. Phys. Chem. C 126, 11426, 2022; Lukens et al., Chemical Science, 2023; and Itoh et al., Journal of Luminescence, 2009).", "With spin–orbit coupling a gap in r²SCAN+U is usually too narrow, so it needn't be nearer the real one than the gap without.", "r²SCAN+U can choose the wrong magnetic order, or give one to a crystal that really has none."], "caution": "Some of these results are doubtful; see the notes after them.", "values": {"electron_mass_mₑ": 17, "electron_masses_by_direction_mₑ": {"at 3° from a": 10, "along b": 26, "at 3° from the normal to the ab plane": 27}, "electron_density_of_states_mass_mₑ": 8.1, "effective_density_of_conduction_states_at_300_K_per_cm3": 5.8e+20, "conduction_bottom_at": "zone-boundary point k = (1, 0, 0)", "distance_to_the_next_conduction_band_of_its_spin_eV": 0.01, "distance_to_the_conduction_bottom_of_the_other_spin_eV": 0.86, "hole_mass_mₑ": 16, "hole_masses_by_direction_mₑ": {"along b": 7.5, "at 12° from a": 27, "at 12° from the normal to the ab plane": "over 50"}, "hole_density_of_states_mass_mₑ": 6.0, "effective_density_of_valence_states_at_300_K_per_cm3": 3.7e+20, "valence_top_at": "zone-boundary point k = (0, 0, 0.5)", "distance_to_the_next_valence_band_of_its_spin_eV": 0.05, "distance_to_the_valence_top_of_the_other_spin_eV": 1.08}, "structure": {"cell": {"a": 13.295, "b": 8.073, "c": 8.14, "beta": 127.62}, "sites": [["Cs", "2a", 0, 0, 0], ["Cs", "2a", 0.4982, 0, 0.4508], ["U", "2a", 0.2472, 0, 0.7035], ["Br", "2a", 0.5078, 0, 0.0054], ["Br", "4b", 0.2254, 0.2427, 0.9304], ["Br", "4b", 0.2733, 0.2494, 0.4886], ["F", "2a", 0.0558, 0, 0.4565]], "relaxed_in": "r²SCAN+U (U = 1 eV on uranium)", "starting_structure": "a calculated one from the Alexandria database"}, "ground_state": {"method": "r²SCAN+U", "program": "dft", "energy_above_hull_meV_per_atom": 23, "magnetic_order": "ferromagnetic", "kind_of_order_is_decided_in_this_method": false}, "notes_on_the_results": {"notes": ["Holes, whose edge lies at the zone-boundary point k = (0, 0, 0.5): 7.48 mₑ along b, 26.8 at 12° from a and 56 at 12° from the normal to the ab plane, with a harmonic mean of 15.9. Their density-of-states mass, that of one band with both spins which would hold as many carriers as all their valleys do, is 6.05 mₑ. At the edge's own wavevector, the next band of its spin lies 0.24 eV lower. Among the states within 0.1 eV of the edge, that vertical distance falls to about 0.05 eV. The other spin's edge lies about 1.08 eV lower.", "The gap of these bands, 1.92 eV, is well under HSE06's, 3.28, so their edges may be other states than the real ones, or have other shapes.", "The remaining notes are on the crystal's structure and ground state.", "The crystal's relaxation moved far from the starting structure.", "The crystal's relaxation began in space group I4mm with 9 atoms in the primitive cell, and didn't keep that symmetry.", "The magnetic order is undecided, since the lowest states are too close to rank with confidence. The spins lie 7.8 Å or more apart and hardly couple, so they would be paramagnetic at all but the lowest temperatures.", "The gap depends on the order: in r²SCAN+U and on the same k-points, another state, with opposed spins and no net moment, has a gap that is 0.06 eV wider."], "on_the_method": {"known_error": "We have no test on magnets or on bands as narrow as its electrons' and holes', whose masses depend strongly on the functional and the U, and whose real carriers often hop as small polarons."}}, "run_times": {"this_property": ["r²SCAN+U single point with band energies, 4 runs (9 atoms, 128 k-points, spin-polarised): from 47 s (bands at 46 k-points) to 1.9 min (bands at 210 k-points) on 16 vCPUs, summing to 5.4 min.", "BoltzTraP2, band interpolation and Boltzmann transport (9 atoms, 5 bands, 216 irreducible k-points): 5 s on 4 vCPUs (AMD EPYC).", "Together these used 87 vCPU-minutes."]}}